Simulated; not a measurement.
{"material": "RhGa3", "space_group": "P4_2/mnm (136)", "method": "Plane-wave PAW DFT in our DFT code, on a perfect, fully ordered crystal, which may really be disordered, or stable only at another pressure or temperature. The main method, r²SCAN, relaxed it at 0 K within its space group, and searched its primitive cell for a lower electronic or magnetic state. Its Fermi surface is in r²SCAN, PBEsol, LAK (the meta-GGA of Lebeda, Aschebrock and Kümmel), HSE06 and r²SCAN with spin–orbit coupling, all from that structure and any moments, with no further search. Spin–orbit coupling is left out unless it's named. The interpolated bands were cut into sheets at a row of energies, for a thermal mean at 295 K, and Chambers's formula was summed over the electrons' semiclassical orbits on them, without magnetic breakdown. Except in any section on phonons, the scattering isn't calculated. Every state is assumed to have either the same mean free path λ or the same relaxation time, whose size then cancels from the weak-field Hall coefficient.", "definitions": "The Hall tensor R is that of E = (R B) × J, and is negative for electrons. Its mean is a third of its trace. The Hall density is 1/|eR|, from that mean, and counts the carriers only for a single round pocket. ρλ is the resistivity times an equal path, and its mean is that of the mean conductivity. The Hall mobility is the size of the mean R over the mean resistivity, so in an anisotropic metal it mixes directions. It's left out where the anisotropy is extreme, or puts it above the mobility for every choice of axes. The ballistic conductance is per area of the named plane. x lies along a, y in the plane of a and b, and z at right angles to both.", "tests": "Our tests, as shares of a Hall tensor's largest component (or of 0.5e-10 m³/C, if that is more), for assumed scattering: in the main method, finer meshes and sheets moved about 4,000 metals' tensors at 0 K by a median 0.3%, about one in 100 by over 10%, and the worst by 56%. Our own sum over the triangles stands in for the orbits where the usual sheets failed, where ρλ differs over tenfold between directions, or where the tensors at 0 and 295 K lie very far apart. In PBEsol, VASP with BoltzTraP2 repeated 131 cells of up to 8 atoms within a median 2.5% for equal paths and 5% for equal times, though a tenth were over about 20% off, and the worst 73%. The finer settings moved the mean transverse magnetoresistance at 100 T nm by a median 0.3% of itself and up to 20%, where it's over 0.001%. HSE06's k-mesh is twice as coarse as the others', and neither it nor the phonons' meshes were tested.", "lab_check": "Our Hall coefficients missed their lab check, which was fixed beforehand for equal paths. In 15 nonmagnetic compounds at room temperature, two of them silicides and none an aluminide, the main method's differed from the measured ones by a median 59%, with one sign wrong, and 5 of 14 elements' signs were wrong too. For equal times the compounds' differed by 57%, with no sign wrong. With the phonons' own scattering they differed by 39%, with no sign wrong, in the 14 that gave a value. Most of the measurements are of films or were read off figures, and three doubtful ones were left out. Other studies of three of our worst misses, which we looked for only afterwards, differ from those used by up to tenfold and lie nearer to ours, so these figures may overstate our errors up to twofold.", "series": ["The Ga–Rh system: Hall coefficients", "Crystals in P4_2/mnm with 4+8 Ga and 4 X in the primitive cell: Hall coefficients"], "doubts": ["Some of these results are doubtful; see the notes after them."], "with_the_phonons'_scattering": "Its phonons weren't calculated, so its stability is unchecked too.", "Hall_coefficient_at_295_K_for_assumed_scattering_1e-10_m3_C": {"r²SCAN": {"equal_mean_free_paths": {"field along a": 8.17, "field along c": -26.4, "mean": -3.37}, "equal_relaxation_times": {"field along a": -0.831, "field along c": -38.9, "mean": -13.5}}, "PBEsol": {"equal_mean_free_paths": {"field along a": 8.84, "field along c": -24.3, "mean": -2.22}, "equal_relaxation_times": {"field along a": -3.02, "field along c": -34.4, "mean": -13.5}}, "LAK": {"equal_mean_free_paths": {"field along a": 6.01, "field along c": -28.3, "mean": -5.41}, "equal_relaxation_times": {"field along a": 3.12, "field along c": -39.9, "mean": -11.2}}, "HSE06": {"equal_mean_free_paths": {"field along a": 8.04, "field along c": -26.2, "mean": -3.36}, "equal_relaxation_times": {"field along a": -0.488, "field along c": -35.8, "mean": -12.3}}, "r²SCAN with spin–orbit coupling": {"equal_mean_free_paths": {"field along a": 7.96, "field along c": -27.3, "mean": -3.78}, "equal_relaxation_times": {"field along a": -0.997, "field along c": -37.7, "mean": -13.2}}}, "its_mean_for_equal_paths": {"sign": "All 5 methods with a value have it negative, though they share that assumption.", "range_across_methods_1e-10_m3_C": 3.19, "as_percent_of_their_mean_size": 88.0}, "from_that_mean": {"r²SCAN": {"sign": "as of electrons", "Hall_density_1e22_per_cm3": 1.85, "Hall_density_per_atom": 0.32, "Hall_mobility_for_each_nm_of_path_cm2_V_s": 0.563}, "LAK": {"sign": "as of electrons", "Hall_density_1e22_per_cm3": 1.15, "Hall_density_per_atom": 0.199, "Hall_mobility_for_each_nm_of_path_cm2_V_s": 0.833}, "HSE06": {"sign": "as of electrons", "Hall_density_1e22_per_cm3": 1.86, "Hall_density_per_atom": 0.321, "Hall_mobility_for_each_nm_of_path_cm2_V_s": 0.571}, "r²SCAN with spin–orbit coupling": {"sign": "as of electrons", "Hall_density_1e22_per_cm3": 1.65, "Hall_density_per_atom": 0.286, "Hall_mobility_for_each_nm_of_path_cm2_V_s": 0.621}}, "by_band_in_r²SCAN_for_equal_paths": {"about": "The bands near the Fermi level, upwards in energy, but for those with next to no part. Two that a screw axis sticks together on a face of the zone count as one.", "bands": [{"percent_of_the_conductivity": 53.5, "part_of_the_mean_Hall_coefficient_1e-10_m3_C": 26.7}, {"percent_of_the_conductivity": 42.2, "part_of_the_mean_Hall_coefficient_1e-10_m3_C": -24.1}, {"percent_of_the_conductivity": 4.3, "part_of_the_mean_Hall_coefficient_1e-10_m3_C": -5.9}]}, "magnetoresistance": {"about": "The rise of the resistivity in a field, in % and to no finer than 0.001, for equal paths. It depends only on the field times the path. A mean is over fields and currents along x, y and z. These values have no lab check.", "transverse_mean": {"r²SCAN": {"100 T nm": 2.4, "1000 T nm": 89.0}, "PBEsol": {"100 T nm": 2.3, "1000 T nm": 88.0}, "LAK": {"100 T nm": 2.2, "1000 T nm": 88.0}, "HSE06": {"100 T nm": 2.4, "1000 T nm": 94.0}, "r²SCAN with spin–orbit coupling": {"100 T nm": 2.6, "1000 T nm": 89.0}}, "longitudinal_mean": {"r²SCAN": {"100 T nm": 0.84, "1000 T nm": 18.0}, "PBEsol": {"100 T nm": 0.94, "1000 T nm": 22.0}, "LAK": {"100 T nm": 0.68, "1000 T nm": 15.0}, "HSE06": {"100 T nm": 0.97, "1000 T nm": 22.0}, "r²SCAN with spin–orbit coupling": {"100 T nm": 0.81, "1000 T nm": 14.0}}, "in_r²SCAN_at_100_T_nm": {"field along x": {"current along x": 1.0, "current along y": 2.3, "current along z": 3.2}, "field along y": {"current along x": 2.3, "current along y": 1.0, "current along z": 3.2}, "field along z": {"current along x": 1.6, "current along y": 1.6, "current along z": 0.52}}}, "Fermi_surface": {"r²SCAN": {"rho_lambda_1e-16_ohm_m2": {"along a": 79.2, "along c": 40.2, "mean": 59.8}, "mean_speed_1e5_m_s": 3.96, "ballistic_conductance_1e15_S_m2": {"(001)": 0.16, "(100)": 0.105, "(110)": 0.105, "(101)": 0.135, "(111)": 0.128}}, "PBEsol": {"rho_lambda_1e-16_ohm_m2": {"along a": 73.4, "along c": 35.2, "mean": 53.9}, "mean_speed_1e5_m_s": 3.66, "ballistic_conductance_1e15_S_m2": {"(001)": 0.181, "(100)": 0.114, "(110)": 0.116, "(101)": 0.151, "(111)": 0.142}}, "LAK": {"rho_lambda_1e-16_ohm_m2": {"along a": 83.9, "along c": 44.8, "mean": 65.0}, "mean_speed_1e5_m_s": 4.15, "ballistic_conductance_1e15_S_m2": {"(001)": 0.145, "(100)": 0.0979, "(110)": 0.0979, "(101)": 0.123, "(111)": 0.118}}, "HSE06": {"rho_lambda_1e-16_ohm_m2": {"along a": 72.6, "along c": 42.7, "mean": 58.9}, "mean_speed_1e5_m_s": 4.92, "ballistic_conductance_1e15_S_m2": {"(001)": 0.156, "(100)": 0.113, "(110)": 0.111, "(101)": 0.134, "(111)": 0.129}}, "r²SCAN with spin–orbit coupling": {"rho_lambda_1e-16_ohm_m2": {"along a": 81.3, "along c": 40.4, "mean": 60.8}, "mean_speed_1e5_m_s": 3.88, "ballistic_conductance_1e15_S_m2": {"(001)": 0.159, "(100)": 0.102, "(110)": 0.103, "(101)": 0.133, "(111)": 0.126}}}, "at_0_K": {"Hall_coefficient_1e-10_m3_C": {"r²SCAN": {"equal_mean_free_paths": {"field along a": 8.06, "field along c": -25.7, "mean": -3.2}, "equal_relaxation_times": {"field along a": 0.902, "field along c": -39.7, "mean": -12.6}}, "PBEsol": {"equal_mean_free_paths": {"field along a": 29.0, "field along c": -21.5, "mean": 12.2}, "equal_relaxation_times": {"field along a": -0.92, "field along c": -35.6, "mean": -12.5}}, "LAK": {"equal_mean_free_paths": {"field along a": 5.27, "field along c": -28.6, "mean": -6.01}, "equal_relaxation_times": {"field along a": 4.76, "field along c": -40.0, "mean": -10.2}}, "HSE06": {"equal_mean_free_paths": {"field along a": 6.91, "field along c": -25.9, "mean": -4.04}, "equal_relaxation_times": {"field along a": 0.421, "field along c": -36.6, "mean": -11.9}}, "r²SCAN with spin–orbit coupling": {"equal_mean_free_paths": {"field along a": 7.86, "field along c": -26.6, "mean": -3.62}, "equal_relaxation_times": {"field along a": 0.872, "field along c": -38.2, "mean": -12.1}}}, "largest_change_of_a_component_with_finer_meshes_and_sheets_in_r²SCAN": {"equal_mean_free_paths": {"1e-10_m3_C": 0.072, "percent_of_the_largest_component": 0.3}, "equal_relaxation_times": {"1e-10_m3_C": 0.065, "percent_of_the_largest_component": 0.2}}}, "copper_calculated_likewise": {"Hall_coefficient_at_295_K_1e-10_m3_C": {"with_the_phonons'_scattering": {"r²SCAN": -0.399, "PBEsol": -0.389, "RPBE": -0.477}, "equal_mean_free_paths": {"r²SCAN": -0.357, "PBEsol": -0.358, "LAK": -0.35, "HSE06": -0.375}, "equal_relaxation_times": {"r²SCAN": -0.452, "PBEsol": -0.453, "LAK": -0.444, "HSE06": -0.472}}, "transverse_magnetoresistance_at_100_T_nm_percent": {"r²SCAN": 0.027, "PBEsol": 0.027, "LAK": 0.027, "HSE06": 0.028}}, "structure_in_r²SCAN": {"conventional_cell": {"lengths_A": [6.4822, 6.4822, 6.5805], "angles_deg": [90.0, 90.0, 90.0]}, "primitive_vectors_A": [[6.4822, 0.0, 0.0], [0.0, 6.4822, 0.0], [0.0, 0.0, 6.5805]], "fractional_sites": [["Rh", 0.1597, 0.1597, 0.0], ["Rh", 0.8403, 0.8403, 0.0], ["Rh", 0.3403, 0.6597, 0.5], ["Rh", 0.6597, 0.3403, 0.5], ["Ga", 0.0, 0.5, 0.0], ["Ga", 0.0, 0.5, 0.5], ["Ga", 0.5, 0.0, 0.5], ["Ga", 0.5, 0.0, 0.0], ["Ga", 0.357, 0.357, 0.2489], ["Ga", 0.643, 0.643, 0.2489], ["Ga", 0.143, 0.857, 0.7489], ["Ga", 0.857, 0.143, 0.7489], ["Ga", 0.143, 0.857, 0.2511], ["Ga", 0.857, 0.143, 0.2511], ["Ga", 0.357, 0.357, 0.7511], ["Ga", 0.643, 0.643, 0.7511]]}, "notes_on_the_results": {"doubts": ["For a field along at least one axis, the Hall coefficient's sign depends on the scattering.", "In r²SCAN its bands' parts of the mean Hall coefficient for equal paths nearly cancel, so unequal scattering could change even its sign."]}, "run_times": ["r²SCAN relaxation of the crystal, with a search for lower electronic states, in our DFT code (16 atoms): 98 s on 32 vCPUs (AMD EPYC).", "r²SCAN Fermi sheets at 295 K, with their orbits in a magnetic field, in our DFT code (16 atoms): 129 s on 16 vCPUs (Intel Xeon).", "r²SCAN Fermi sheets at 0 K, with their orbits in a magnetic field, in our DFT code, 2 runs (16 atoms): 33 to 42 s each on 16 vCPUs (AMD EPYC, Intel Xeon).", "PBEsol Fermi sheets at 295 K, with their orbits in a magnetic field, in our DFT code (16 atoms): 159 s on 16 vCPUs (Intel Xeon).", "PBEsol Fermi sheets at 0 K, with their orbits in a magnetic field, in our DFT code (16 atoms): 32 s on 16 vCPUs (Intel Xeon).", "LAK Fermi sheets at 295 K, with their orbits in a magnetic field, in our DFT code (16 atoms): 71 s on 16 vCPUs (Intel Xeon).", "LAK Fermi sheets at 0 K, with their orbits in a magnetic field, in our DFT code (16 atoms): 100 s on 16 vCPUs (Intel Xeon).", "HSE06 Fermi sheets at 295 K, with their orbits in a magnetic field, in our DFT code (16 atoms): 119 s on 16 vCPUs (Intel Xeon).", "HSE06 Fermi sheets at 0 K, with their orbits in a magnetic field, in our DFT code (16 atoms): 189 s on 16 vCPUs (Intel Xeon).", "r²SCAN with spin–orbit coupling Fermi sheets at 295 K, with their orbits in a magnetic field, in our DFT code (16 atoms): 303 s on 16 vCPUs (AMD EPYC 9755).", "r²SCAN with spin–orbit coupling Fermi sheets at 0 K, with their orbits in a magnetic field, in our DFT code (16 atoms): 141 s on 16 vCPUs (AMD EPYC 9755)."]}